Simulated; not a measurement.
{"step": "dmap* → CH3N(CH3)CH2C(CH3)O* + H*", "abbreviations": {"dmap": "1-dimethylamino-2-propoxide, C5H12NO"}, "face": "Ni₂Al₃(10-11)", "about": "Part of a network of reactions for the thermal atomic layer deposition of Ni2Al3 on itself. The slab was cut from the crystal at rev-vdW-DF2's lattice (a = 4.023, c = 4.895 Å), and is 8.5 Å thick, with its lowest 56% of atoms held and Al outermost. In rev-vdW-DF2 it had the lowest surface energy of 27 endings of 9 low-index faces that aren't polar, each in its smallest cell, at chemical potentials midway between those of the film's equilibria with its two neighbouring solids. In rev-vdW-DF2's tests of this slab with Cl, CO and an adatom, a finer k-mesh than the energies' moved an energy of adsorption by up to 0.01 eV (0.9%), a wider cell (where the site was the same) by 0.01 eV (0.9%), and more held layers by 0.04 eV (2.9%), where the percentages are of those energies' mean size.", "method": "Plane-wave PAW DFT in our DFT code. rev-vdW-DF2 made the structures and vibrations, from starts that learned potentials proposed, and r²SCAN+rVV10, optB88-vdW and RPBE are single points on those structures. optB88-vdW is close kin to rev-vdW-DF2, so their agreement shows little, and RPBE has no dispersion, so it binds large fragments too weakly. A star marks what is adsorbed. Each fragment is alone in its cell on a clean face, where a film that grows is crowded and rough. Energies are electronic, with no zero-point energy unless they say so. The slab is Al60Ni30, with its lowest 50 atoms held, in a cell of 1.21 nm² by 27.5 Å, with a dipole correction. Its k-mesh is 2×2 shifted for structures and 3×3 for energies, which are extrapolated from a Gaussian smearing of 0.2 eV. Each energy had a search for lower electronic states. rev-vdW-DF2's also tested for a magnet, and the other methods have spin only where it found one. Wavenumbers are with the slab held still, so by the reduced mass the stretch of a bond to one of its atoms is too low, by up to about half where that atom is much the lighter. Reactants and products are each at their lowest found, and apart, from runs that aren't among those timed here. Atoms count as bonded within 1.22 times the sum of their covalent radii plus 0.1 Å, and hollows of different stacking aren't told apart.", "search": "The learned potential PET-MAD began 18 scans and 40 guesses with the bonds half made, and refined the lowest, which it also tried at 24 other places. Another learned potential climbed from 32 copies of the lowest tops. DFT tried 3 of the lowest paths, and a lower one may exist. Moves between sites and conformers are taken to be faster than the step. One calculator jumped between all these structures, which is the likely cause of any warning on its trajectory's energy.", "known_errors": ["Against 15 barriers of small molecules on Ru, Rh, Ir and NiAl, derived from measurements (three are those of functionals that match molecular beams, one of them RPBE), the mean absolute error was 0.41 eV (46% of the mean size) in rev-vdW-DF2, 0.50 (55%) in r²SCAN+rVV10, 0.35 (39%) in optB88-vdW and 0.16 (18%) in RPBE. On average rev-vdW-DF2 put the 7 from the gas 0.56 eV (77%) too low, the 5 splittings on the surface 0.29 eV (31%) too low and the 3 recombinations 0.28 eV (22%) too high. In rev-vdW-DF2, 29 differences between them of over 0.2 eV (0.87 on average) were 58% off, and 86% had the right sign. So rev-vdW-DF2 missed our pass mark (0.2 eV and 25%, with differences under 50% off and 85% right in sign). RPBE met it. Trends between faces are barely tested. No measured case had a halogen, a precursor or a large ligand, or was on Mo or a silicide.", "A random 162 steps were searched again on PET-MAD alone, about three times as hard and from another seed. In rev-vdW-DF2 its top was over 0.1 eV lower (about 14% of a typical barrier) in 24, and that much higher in 11. Only 10 of the lower ones were converged saddles that lead to the products, and those were at most 0.5 eV lower.", "As a test of the program alone, VASP made r²SCAN+rVV10 single points on the same structures for 1099 steps of smaller fragments without spin. Its barriers differed from our DFT code's by a mean 0.004 eV (0.6% of their mean size), and by at most 0.03."], "outcome": "The top is a saddle that was converged on DFT's forces, with a negative curvature along its mode. DFT relaxations from its two sides gave the structures before and after it. Those could stop at 0.05 eV/Å, so either may be a shelf and no true minimum.", "top_above_the_reactants_eV": {"r²SCAN+rVV10": 1.66, "optB88-vdW": 1.59, "RPBE": 1.6}, "reaction_energy_eV": {"rev-vdW-DF2": -0.05, "r²SCAN+rVV10": -0.04, "optB88-vdW": -0.12, "RPBE": 0.05, "range": "0.17 eV, of values near zero (0.08 eV without RPBE)", "signs": "differ, but only by RPBE's"}, "rates": {"about": "By transition-state theory, at kT/h over the highest in free energy of the top and the two sides, with no tunnelling, diffusion or count of equivalent paths. Where two fragments meet, a constant is per site, and is to be multiplied by both coverages. The adsorbate's atoms vibrate harmonically on a rigid slab, with imaginary modes and those under 50 cm⁻¹ raised to that, which understates the entropy of what is loosely bound.", "°C": [200, 300, 400], "forward": {"rev-vdW-DF2_zero_point_change_to_the_top_eV": -0.22, "rev-vdW-DF2_prefactor_over_the_top_at_300_°C_per_s": "1.1e+13", "log10_rate_constant_per_s": {"rev-vdW-DF2": [-1.5, 1.1, 3.0], "r²SCAN+rVV10": [-2.4, 0.4, 2.3], "optB88-vdW": [-1.7, 1.0, 2.9], "RPBE": [-1.8, 0.9, 2.8], "range": [0.9, 0.7, 0.7], "range_without_RPBE": [0.9, 0.7, 0.7]}}, "backward": {"rev-vdW-DF2_zero_point_change_to_the_top_eV": -0.04, "rev-vdW-DF2_prefactor_over_the_top_at_300_°C_per_s": "2.6e+13", "log10_rate_constant_per_s": {"rev-vdW-DF2": [-3.5, -0.5, 1.6], "r²SCAN+rVV10": [-4.3, -1.2, 1.0], "optB88-vdW": [-4.4, -1.2, 1.0], "RPBE": [-2.7, 0.2, 2.2], "range": [1.7, 1.4, 1.2], "range_without_RPBE": [0.9, 0.7, 0.6]}}}, "in_rev-vdW-DF2": {"apart": {"dmap*": "O to 2 Al; N to 1 Al", "CH3N(CH3)CH2C(CH3)O*": "C to 1 Al; O to 1 Al; N to 1 Al", "H*": "H to 1 Al"}, "along_the_path": {"before": {"eV_against_the_top_on_the_structures_mesh": -0.88, "parting_C5–H6_Å": 1.12, "bonded": "O to 1 Al; N to 1 Al"}, "top": {"eV_against_the_top_on_the_structures_mesh": 0.0, "parting_C5–H6_Å": 1.99, "bonded": "H to 1 Al; O to 1 Al; N to 1 Al"}, "after": {"eV_against_the_top_on_the_structures_mesh": -0.05, "parting_C5–H6_Å": 2.68, "bonded": "H to 1 Al; O to 1 Al; N to 1 Al"}}, "at_the_top": {"bonds_to_the_slab_Å": {"H6–Al(s)": [1.68], "O7–Al(s)": [1.87], "N11–Al(s)": [2.22]}, "own_bonds_Å": {"C1–C5": 1.5, "C5–O7": 1.29, "C5–C8": 1.5, "C8–N11": 1.5, "N11–C12": 1.49, "N11–C16": 1.49}, "bader_charge_e": -1.28, "bader_charges_e": {"C1": 0.03, "C5": 0.75, "O7": -1.34, "C8": 0.25, "N11": -1.08, "C12": 0.27, "C16": 0.27}, "work_function_eV": {"clean": 3.87, "with_it": 2.89}, "largest_move_of_a_slab_atom_Å": 0.3, "wavenumbers_cm-1": "316i 75 89 93 140 151 181 203 213 215 267 280 317 344 375 449 473 549 639 707 786 844 891 951 982 985 1001 1075 1119 1147 1195 1208 1256 1306 1343 1351 1378 1384 1408 1419 1422 1427 1429 1437 1443 1450 2659 2884 2898 2909 2920 2970 2982 2985 3010 3035 3051", "structure_Å": "C1 0.00 0.00 4.00; H2 0.56 -0.78 4.54; H3 -0.97 -0.40 3.67; H4 -0.20 0.83 4.70; C5 0.76 0.51 2.81; H6 0.80 -1.23 1.84; O7 0.10 1.17 1.92; C8 2.25 0.63 2.89; H9 2.72 -0.17 2.27; H10 2.57 0.47 3.94; N11 2.85 1.92 2.40; C12 2.18 3.09 3.01; H13 2.72 4.00 2.72; H14 1.14 3.15 2.67; H15 2.20 3.00 4.12; C16 4.27 1.91 2.85; H17 4.77 2.82 2.49; H18 4.78 1.03 2.44; H19 4.31 1.88 3.95; Al(s) 0.83 -1.46 0.18; Al(s) 0.19 1.25 0.05; Al(s) 2.84 1.93 0.18"}}, "run_times": ["a search for a fragment's poses with the learned potential PET-MAD (109 atoms): 1,042 s on 16 vCPUs (AMD EPYC).", "a search for a step's saddles with the learned potential PET-MAD (109 atoms): 1,759 s on 16 vCPUs (Intel Xeon).", "rev-vdW-DF2 search for a saddle and its ends in our DFT code, with the learned potential PET-MAD choosing the steps, 2 runs (109 atoms): 333 to 3,119 s each on 16 vCPUs (AMD EPYC, Intel Xeon).", "rev-vdW-DF2 relaxation of a slab in our DFT code (90 atoms): 31 s on 16 vCPUs (AMD EPYC).", "rev-vdW-DF2 single point on a slab in our DFT code, with a search for lower electronic states, 3 runs (90 to 109 atoms): 22 to 587 s each on 16 vCPUs (AMD EPYC, Intel Xeon).", "r²SCAN+rVV10 single point on a slab in our DFT code, with a search for lower electronic states, 2 runs (90 to 109 atoms): 162 to 209 s each on 16 vCPUs (AMD EPYC, Intel Xeon).", "optB88-vdW single point on a slab in our DFT code, with a search for lower electronic states, 2 runs (90 to 109 atoms): 123 to 154 s each on 16 vCPUs (Intel Xeon).", "RPBE single point on a slab in our DFT code, with a search for lower electronic states, 2 runs (90 to 109 atoms): 57 to 205 s each on 16 vCPUs (AMD EPYC, Intel Xeon).", "searches for saddles and their ends with a learned potential, and not DFT (109 atoms): 23 s on one shared H100.", "rev-vdW-DF2 force constants of an adsorbate by finite differences in our DFT code, 4 runs (109 atoms): 421 to 872 s each on 16 vCPUs (AMD EPYC, Intel Xeon)."]}